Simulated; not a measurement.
{"formula": "BaSr2I6", "space_group": "C2/m", "property": "relaxed structure and formation energy", "method": {"name": "r²SCAN+rVV10", "program": "our DFT code", "known_error": "On layered crystals in our tests, it missed measured formation enthalpies by 0.08 eV per atom and volumes by 1.9% on average. Its competing phases and elements may have used any of our builds. Put on one zero, their energies agreed within 0.13 meV per atom in nine of ten, but about one magnetic run in fifty ended in another state."}, "notes": ["A learned potential took the relaxation's first steps, and DFT finished it. No distortion of lower symmetry was looked for, except any that an order of spins or orbitals brings, so the crystal may be unstable against one.", "The values with spin–orbit coupling rest on a further run, with no atom moved. All the others leave it out. In our tests on six compounds, our DFT code and VASP differed by 0.01 eV per atom on average in the coupling's effect on the formation energy.", "The hull is built from a list of measured and predicted phases of these elements, in the same method. Most of those were relaxed by a learned potential and then loosely by DFT, which in a few left the potential's cell as it was.", "A label such as I1 counts that element's sites, in the structure's order.", "The formation energy is relative to bcc Ba, fcc Sr (ferromagnetic in r²SCAN+rVV10, unlike the real metal; the moments lower that metal by about 8 meV per Sr atom) and solid I₂.", "The gap of a halide in r²SCAN+rVV10 is typically 25 to 35% too narrow, by our tests.", "With spin–orbit coupling a gap in r²SCAN+rVV10 is usually too narrow, so it needn't be nearer the real one than the gap without."], "values": {"formation_energy_eV_per_atom": -1.948, "energy_above_hull_meV_per_atom": 47, "cohesive_energy_eV_per_atom": 3.6, "band_gap_eV": 3.87, "gap_is_direct": false, "least_direct_gap_eV": 3.97, "density_g_per_cm3": 4.19, "volume_Å3_per_atom": 47.26, "magnetic_order": "none", "formation_energy_with_spin_orbit_eV_per_atom": -1.93, "band_gap_with_spin_orbit_eV": 3.64, "least_direct_gap_with_spin_orbit_eV": 3.74, "dimensions_of_bonding": 2, "is_polar": false, "nearest_neighbours_Å": {"Sr–I": 3.28, "Ba–I": 3.42}, "neighbours": {"Ba": "6 I (4 at 3.42 and 2 at 3.45 Å) [BaI₆ octahedron, angles 83 to 97°]", "Sr": "6 I at 3.28 to 3.31 Å [SrI₆ octahedron, angles 84 to 96°]", "I1": "3 Sr (1 at 3.29 and 2 at 3.31 Å)", "I2": "2 Sr at 3.30 Å and 1 Ba at 3.45 Å", "I3": "1 Sr at 3.28 Å and 2 Ba at 3.42 Å"}, "lowest_mixture_of_other_formulas": [{"formula": "SrI2", "space_group": "Pnma", "share_of_atoms": 0.5, "formation_energy_eV_per_atom": -1.944, "structure_is_from": "the Materials Project"}, {"formula": "Ba2SrI6", "space_group": "P-62m", "share_of_atoms": 0.5, "formation_energy_eV_per_atom": -2.047, "structure_is_from": "the Materials Project"}], "energy_above_that_mixture_meV_per_atom": 47}, "structure": {"cell": {"a": 19.572, "b": 4.892, "c": 8.907, "beta": 94.04}, "sites": [["Ba", "2a", 0, 0, 0], ["Sr", "4i", 0.3326, 0, 0.657], ["I", "4i", 0.1652, 0, 0.5929], ["I", "4i", 0.1741, 0, 0.0962], ["I", "4i", 0.4991, 0, 0.7316]], "relaxed_in": "r²SCAN+rVV10", "before_relaxation": {"source": "a calculated one from the Alexandria database", "space_group": "C2/m", "cell": {"a": 20.647, "b": 4.967, "c": 9.48, "beta": 98.55}, "sites": [["Ba", "2a", 0, 0, 0], ["Sr", "4i", 0.3309, 0, 0.6619], ["I", "4i", 0.1694, 0, 0.5736], ["I", "4i", 0.1698, 0, 0.1037], ["I", "4i", 0.4928, 0, 0.7432]]}}, "notes_on_the_results": {"notes": ["Through its 6 I, Ba shares edges with 2 Ba and 4 Sr. Through its 6 I, Sr shares edges with 2 Ba and 4 Sr.", "The strongest bonds, judged by their lengths, form layers, and the shortest contact between those is I–I at 4.13 Å.", "Another structure of this formula, one from the Materials Project in space group C2/c, lies 17 meV per atom below the crystal. That structure has a formation energy of −1.966 eV per atom and 45.1 Å³ per atom, and is listed with 18 atoms in its primitive cell. On its own mesh of k-points, that structure's gap is 4.5 eV in r²SCAN+rVV10.", "No moments survive from a start with parallel spins.", "The band gap is indirect, from Γ to the zone-boundary point k = (1, 0, 0). The least direct gap lies at Γ. Here k is in the reciprocal axes of the conventional cell."]}, "run_times": {"relaxation_and_ground_state": ["The learned potential PET-MAD, first guess at the structure, which DFT may not use (9 atoms): 12 s on 4 vCPUs (AMD EPYC).", "Our DFT code, r²SCAN+rVV10 single point, 2 runs (9 atoms): 16 s (16 k-points) and 28 s (25 k-points, spin-polarised) on 4 vCPUs (Intel Xeon).", "Our DFT code, r²SCAN+rVV10 relaxation, 2 runs (9 atoms): 5 s (25 k-points, 6 steps) and 6 s (120 k-points, 2 steps) on 16 vCPUs (AMD EPYC).", "Our DFT code, r²SCAN+rVV10 single point with band energies (9 atoms, 25 k-points, bands at 78 k-points): 11 s on 16 vCPUs (AMD EPYC).", "Our DFT code, r²SCAN+rVV10 single point with band energies, 2 runs (9 atoms, 25 k-points): 30 s (bands at 17 k-points) and 32 s (bands at 21 k-points) on 4 vCPUs (Intel Xeon).", "Our DFT code, r²SCAN+rVV10+SOC single point with band energies, 2 runs (9 atoms, 16 k-points): 16 s (bands at 11 k-points) and 22 s (with a search for the band edges over many further k-points) on 16 vCPUs (Intel Xeon).", "Together these used 24 vCPU-minutes."]}}